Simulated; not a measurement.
{"formula": "Sr2AlNbO6", "space_group": "Fm-3m", "property": "quasiparticle band gap", "method": {"name": "G₀W₀ from r²SCAN, without phonons or spin–orbit coupling, but for the values that name the coupling", "program": "dft", "known_error": "In our tests on 47 oxides of early transition metals, G₀W₀ from r²SCAN was nearly always too wide: by 0.3 eV on average against ten band gaps, and by 1.2 against 37 edges of absorption. With Ti, V or Cr that is probably partly because our basis is incomplete."}, "notes": ["For the gap with spin–orbit coupling, each band edge is moved as the coupling moves it in r²SCAN.", "Excitons absorb light below this gap: by some tens of meV in a covalent semiconductor, by up to several tenths of an eV in an oxide, and by 1 to 4 eV where molecular ions or separate groups, such as NO₂⁻ or VO₄³⁻, hold them.", "The DFT code gives the quasiparticle levels, and our own scripts extrapolate them in plane waves and k-points and interpolate them onto a denser mesh of k-points.", "Coordinates of k are in the reciprocal axes of the conventional cell."], "caution": "Some of these results are doubtful; see the notes after them.", "values": {"band_gap_eV": 5.1, "gap_type": "direct, or nearly so", "valence_top_at": "Γ", "conduction_bottom_at": "Γ", "least_direct_gap_eV": 5.1, "numerical_error_eV": 0.06, "quasiparticle_weight_at_valence_top": 0.77, "quasiparticle_weight_at_conduction_bottom": 0.8, "gap_between_the_same_states_in_r²SCAN_eV": 3.5, "gap_between_the_same_states_with_bare_exchange_eV": 13.9, "band_gap_with_spin_orbit_eV": 5.07, "least_direct_gap_with_spin_orbit_eV": 5.07}, "structure": {"cell": {"a": 7.788}, "sites": [["Sr", "8c", 0.25, 0.25, 0.25], ["Al", "4a", 0, 0, 0], ["Nb", "4b", 0.5, 0.5, 0.5], ["O", "24e", 0.2455, 0, 0]], "relaxed_in": "r²SCAN", "starting_structure": "a calculated one from the Materials Cloud three-dimensional crystals database, as copied in the data set Massive Atomic Diversity"}, "ground_state": {"method": "r²SCAN", "program": "dft", "energy_above_hull_meV_per_atom": 0, "band_gap_eV": 3.5, "magnetic_order": "none"}, "notes_on_the_results": {"notes": ["Other k-points, in another valley or along a flat band, lie so near an edge in energy that whether the gap is direct is too close to tell. Taken at face value, the valence band is 0.03 eV lower at a point near k = (0.33, 0, 0) than at Γ.", "On 64 k-points, with the screening and the empty bands cut off at 100 eV, G₀W₀'s gap is an unconverged 4.87 eV. Extrapolating the mesh, from 27 and 64 points, changes that by +0.01 eV. Extrapolating the basis, by runs with harder PAW files and cutoffs of up to 400 eV on a coarser mesh, and by a remainder that is fitted to higher cutoffs in small cells, changes it by +0.22 eV. The numerical error is about ±0.06 eV, mostly from the basis."]}, "run_times": {"this_property": ["G₀W₀@r²SCAN quasiparticle energies with their ground state, 5 runs (10 atoms): from 8 s (4 k-points, 304 bands, 100 eV screening cutoff) to 22 s (4 k-points, 1,164 bands, 260 eV screening cutoff) on 4 vCPUs (AMD EPYC), summing to 73 s.", "G₀W₀@r²SCAN quasiparticle energies with their ground state (10 atoms, 4 k-points, 2,185 bands, 400 eV screening cutoff): 26 s on 16 vCPUs (AMD EPYC).", "r²SCAN single point with band energies (10 atoms, 4×4×4 k-mesh, bands at 6 k-points): 5 s on 4 vCPUs (AMD EPYC).", "r²SCAN+SOC single point with band energies (10 atoms, 4×4×4 k-mesh, with a search for the band edges over many further k-points): 6 s on 16 vCPUs (AMD EPYC).", "Together these used 14 vCPU-minutes."]}}